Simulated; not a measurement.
{"formula": "Nb9O21(PO4)", "space_group": "C2", "property": "relaxed structure and formation energy", "method": {"name": "r²SCAN", "program": "dft", "known_error": "On oxides and halides in our tests, it missed measured formation enthalpies by 0.07 eV per atom and volumes by 1% on average. Its competing phases and elements may have used any of our builds. Put on one zero, their energies agreed within 0.13 meV per atom in nine of ten, but about one magnetic run in fifty ended in another state."}, "notes": ["A learned potential took the relaxation's first steps, and DFT finished it. No distortion of lower symmetry was looked for, except any that an order of spins or orbitals brings, so the crystal may be unstable against one.", "The hull is built from a list of measured and predicted phases of these elements, in the same method. Most of those were relaxed by a learned potential and then loosely by DFT, which in a few left the potential's cell as it was.", "In our tests the cohesive energies of 22 transition metals missed by 0.4 eV per atom on average, and a compound carries its elements' errors in proportion.", "A label such as Nb1 counts that element's sites, in the structure's order.", "The formation energy is relative to bcc Nb, black P (measured enthalpies usually start from red P or else from white P, which lies higher) and O₂ molecules.", "The relaxed crystal is itself among the listed phases, one from the Materials Project.", "The gap in r²SCAN is typically 20 to 30% too narrow, by our tests."], "structure": {"cell": {"a": 22.137, "b": 3.833, "c": 15.653, "beta": 135}, "sites": [["Nb", "2a", 0, 0, 0], ["Nb", "4c", 0.1091, 0.9504, 0.891], ["Nb", "4c", 0.1134, 0.9526, 0.4427], ["Nb", "4c", 0.1707, 0.4612, 0.7841], ["Nb", "4c", 0.2182, 0.9632, 0.3273], ["P", "2b", 0, 0.207, 0.5], ["O", "2a", 0, 0.4699, 0], ["O", "4c", 0.0108, 0.9468, 0.2911], ["O", "4c", 0.0505, 0.4257, 0.6156], ["O", "4c", 0.0529, 0.9592, 0.9369], ["O", "4c", 0.065, 0.9882, 0.5145], ["O", "4c", 0.1126, 0.4483, 0.8609], ["O", "4c", 0.116, 0.9632, 0.1689], ["O", "4c", 0.1447, 0.4664, 0.4894], ["O", "4c", 0.1554, 0.9476, 0.8001], ["O", "4c", 0.1755, 0.9743, 0.3957], ["O", "4c", 0.2196, 0.4667, 0.7304], ["O", "4c", 0.2201, 0.9391, 0.0447], ["O", "4c", 0.2482, 0.9657, 0.6356]], "relaxed_in": "r²SCAN", "before_relaxation": {"source": "a calculated one from the Materials Project", "space_group": "C2", "cell": {"a": 22.312, "b": 3.869, "c": 15.777, "beta": 135}, "sites": [["Nb", "2a", 0, 0, 0], ["Nb", "4c", 0.1097, 0.9503, 0.8915], ["Nb", "4c", 0.1129, 0.9522, 0.4432], ["Nb", "4c", 0.1696, 0.4614, 0.7825], ["Nb", "4c", 0.2183, 0.9627, 0.328], ["P", "2b", 0, 0.207, 0.5], ["O", "2a", 0, 0.4709, 0], ["O", "4c", 0.0099, 0.946, 0.2909], ["O", "4c", 0.0492, 0.4242, 0.6141], ["O", "4c", 0.0527, 0.9592, 0.9366], ["O", "4c", 0.0648, 0.9898, 0.5156], ["O", "4c", 0.1131, 0.4482, 0.8609], ["O", "4c", 0.1161, 0.9623, 0.1688], ["O", "4c", 0.1444, 0.4656, 0.4898], ["O", "4c", 0.1546, 0.9481, 0.7991], ["O", "4c", 0.175, 0.9746, 0.3957], ["O", "4c", 0.219, 0.4674, 0.7289], ["O", "4c", 0.2208, 0.9387, 0.0458], ["O", "4c", 0.2478, 0.9653, 0.6347]]}}, "values": {"formation_energy_eV_per_atom": -2.858, "energy_above_hull_meV_per_atom": 0, "cohesive_energy_eV_per_atom": 6.64, "band_gap_eV": 2.72, "gap_is_direct": false, "least_direct_gap_eV": 2.88, "density_g_per_cm3": 4.48, "volume_Å3_per_atom": 13.42, "magnetic_order": "none", "dimensions_of_bonding": 3, "is_polar": true, "nearest_neighbours_Å": {"P–O": 1.54, "Nb–O": 1.78}, "neighbours": {"Nb1": "6 O (1 at 1.80, 4 at 2.00 and 1 at 2.03 Å) [NbO₆ octahedron, uneven bonds, angles 86 to 94°]", "Nb2 and Nb5": "6 O at 1.83 to 2.27 Å [NbO₆ octahedron, uneven bonds, angles 75 to 105°]", "Nb3 and Nb4": "6 O (5 at 1.78 to 2.04 and 1 at 2.30 Å) [NbO₆ octahedron, uneven bonds, angles 73 to 106°]", "P": "4 O at 1.54 Å", "O1, O2 and O11": "2 Nb (1 at 1.78 to 1.80 and 1 at 2.03 to 2.11 Å) (178 to 180° apart)", "O3 and O5": "1 P at 1.54 Å and 1 Nb at 2.03 Å (P–O–Nb 139°)", "O4, O7, O10 and O12": "2 Nb at 1.83 to 2.00 Å (171 to 174° apart)", "O6 and O13": "3 Nb (2 at 1.98 to 2.00 and 1 at 2.30 Å, the nearest two 149° apart)", "O8 and O9": "3 Nb at 1.94 to 2.27 Å"}, "shortest_distances_of_other_pairs_Å": {"Nb–Nb": 3.38}, "lowest_mixture_of_other_formulas": [{"formula": "Nb2O5", "space_group": "C2/c", "share_of_atoms": 0.8, "formation_energy_eV_per_atom": -2.889, "structure_is_from": "the Materials Project"}, {"formula": "NbO(PO4)", "space_group": "P2_1/c", "share_of_atoms": 0.2, "formation_energy_eV_per_atom": -2.694, "structure_is_from": "the Materials Project"}], "energy_above_that_mixture_meV_per_atom": -8}, "measured": ["Measured at an unlisted temperature, in space group I-4: a = 15.600 Å and c = 3.828 Å (Roth et al., Acta Crystallographica, 1965; COD 2310145). The relaxed volume is 0.8% larger. The relaxed crystal is less symmetric than the measured one: its cell's shape differs by strains of up to 0.1%, and its atoms are displaced by up to 0.18 Å.", "Measured on Nb9PO25 (I-4): volume 13.31 Å³/atom (diffraction)."], "notes_on_the_results": {"notes": ["Through its 6 O, Nb1 shares corners with 6 Nb (Nb–O–Nb 174 to 180°). Through their 6 O, Nb2 and Nb5 each share edges with 2 Nb, and corners with 5 Nb (Nb–O–Nb 149 to 178°). Through their 6 O, Nb3 and Nb4 each share edges with 2 Nb, and corners with 4 Nb (Nb–O–Nb 148 to 178°) and 1 P. Through its 4 O, P shares corners with 4 Nb.", "Another structure of this formula, a measured one (COD 2310145) in space group I-4, lies 1 meV per atom above the crystal, which counts as a tie, and has nearly the same volume.", "No moments survive from a start with parallel spins.", "The band gap is indirect, from a point near k = (0, 0.5, 0.48) to the zone-boundary point k = (0, 0, 0.5). The least direct gap lies at a point near k = (1, 0.42, 0). Here k is in the reciprocal axes of the conventional cell."]}, "run_times": {"relaxation_and_ground_state": ["The learned potential PET-MAD, first guess at the structure, which DFT may not use (35 atoms): 18 s on 4 vCPUs (AMD EPYC).", "r²SCAN single point, 2 runs (35 atoms): 19 s (24 k-points, spin-polarised) and 19 s (80 k-points) on 16 vCPUs (AMD EPYC).", "r²SCAN relaxation (35 atoms, 24 k-points, 8 steps): 24 s on 16 vCPUs (AMD EPYC).", "r²SCAN single point with band energies, 4 runs (35 atoms, 24 k-points): from 14 s (bands at 6 k-points) to 40 s (bands at 75 k-points) on 16 vCPUs (AMD EPYC), summing to 1.8 min.", "Together these used 47 vCPU-minutes."]}}